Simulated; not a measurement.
{"formula": "Sr2SnS5", "space_group": "P2_12_12", "property": "surface energy and band edges", "of": {"face": "(0 4 1)", "termination": "2 S (out of SnS5), with Sr4S3 at 1.86 Å, 2 S at 2.06 Å, SnS3 (out of SnS5) at 2.35 Å and Sn at 2.53 Å beneath it as cut"}, "method": {"name": "r²SCAN on a slab, with HSE06 for the band edges that are marked so", "program": "dft", "known_error": "In our tests on ten faces, ionisation energies were on average 0.4 eV off in HSE06 and 0.8 in r²SCAN, and up to 1.1 and 1.7 too low (MgO), and seven faces' affinities 0.3 and 0.4 eV off on average, and up to 0.9 and 1.2; the surface energy is untested."}, "notes": ["The band edges are the crystal's own, and leave out the face's states in the gap.", "The cut isn't flat, but goes round some atoms.", "The slab is bare and stoichiometric. A learned potential (PET-OMat) chose its cut and starting positions, from which r²SCAN relaxed it, with its middle held. A reconstruction may have been missed.", "The values leave out spin–orbit coupling.", "The remaining notes are on the crystal's structure and ground state.", "The gap in r²SCAN is typically 20 to 30% too narrow, by our tests."], "caution": "Some of these results are doubtful; see the notes after them.", "structure": {"cell": {"a": 11.767, "b": 15.806, "c": 4.102}, "sites": [["Sr", "4c", 0.1228, 0.1785, 0.4896], ["Sr", "4c", 0.2479, 0.9291, 0.4761], ["Sn", "4c", 0.0631, 0.631, 0.9465], ["S", "2a", 0, 0, 0.2641], ["S", "2b", 0, 0.5, 0.6031], ["S", "4c", 0.0511, 0.8965, 0.9868], ["S", "4c", 0.1135, 0.7269, 0.494], ["S", "4c", 0.1346, 0.3219, 0.0161], ["S", "4c", 0.2498, 0.0689, 0.9694]], "relaxed_in": "r²SCAN", "starting_structure": "a calculated one from the Materials Project", "slab": {"atoms": 192, "thickness_A": 17.1, "surface_cell": {"a": 11.77, "b": 22.78, "gamma": 90.0}}}, "values": {"surface_energy_J_per_m2": 0.45, "ionisation_energy_eV": 5.56, "electron_affinity_eV": 4.2, "ionisation_energy_hse06_eV": 6.01, "electron_affinity_hse06_eV": 4.06, "gap_at_face_eV": 0.4, "filled_surface_states_above_valence_top_eV": 0.96, "tensile_surface_stress_averaged_over_directions_N_per_m": 0.5, "outer_atoms_move_out_from_slab_middle_A": {"S": {"least": -0.04, "greatest": 0.17}}}, "ground_state": {"method": "r²SCAN", "program": "dft", "energy_above_hull_meV_per_atom": 10, "magnetic_order": "none"}, "notes_on_the_results": {"notes": ["Relaxing moves S atoms by up to 2.2 Å, so the values are of a face that has rearranged, and may no longer end as it was cut.", "The surface energy isn't converged with thickness: a thinner slab gives 0.5 J/m².", "The cut breaks 13.4 Sr–S (2.98 to 3.30 Å) and 2.2 Sn–S (2.61 to 2.77 Å) bonds per nm², besides 2.2 Sr–S (3.57 Å) contacts, for the two new faces together.", "Another cut of this face gives 0.39 J/m².", "The remaining notes are on the crystal's structure and ground state.", "The crystal lies 10 meV per atom above another structure of this formula, one built by analogy with a form of Sr₂SnSe₅, in space group P2_12_12 too but with its atoms arranged differently."]}, "run_times": {"this_property": ["The learned potential PET-OMat, first guess at the structure, which DFT may not use (32 atoms): 11 s on 4 vCPUs (AMD EPYC).", "The learned potential PET-OMat, screening and relaxations of candidate slabs, 3 runs (at most 128 atoms): from 42 s (1 face) to 11 min (14 faces) on 16 vCPUs (AMD EPYC), summing to 13 min.", "r²SCAN relaxation in a fixed cell, 8 runs (cell with vacuum): from 36 s (32 atoms, 8 k-points, 6 steps) to 6.5 min (192 atoms, 2 k-points, 9 steps) on 16 vCPUs (Intel Xeon), summing to 28 min.", "r²SCAN single point, 16 runs: from 13 s (32 atoms, 8 k-points, cell with vacuum) to 10 min (192 atoms, 6 k-points, cell with vacuum) on 16 vCPUs, summing to 43 min.", "r²SCAN single point, 3 runs (32 atoms): from 44 s (20 k-points) to 69 s (30 k-points) on 4 vCPUs (Intel Xeon), summing to 3.0 min.", "r²SCAN single point with band energies, 4 runs (cell with vacuum): from 1.9 min (64 atoms, 10 k-points, bands at 21 k-points) to 23 min (192 atoms, 6 k-points, bands at 9 k-points) on 16 vCPUs (Intel Xeon), summing to 47 min.", "r²SCAN single point with band energies, 2 runs (32 atoms, bands at 1 k-point): 42 s (12 k-points) and 60 s (24 k-points) on 4 vCPUs (Intel Xeon).", "HSE06 single point with band energies (32 atoms, 12 k-points, bands at 2 k-points): 58 s on 32 vCPUs (Intel Xeon).", "HSE06 single point, 4 runs (cell with vacuum): from 87 s (32 atoms, 6 k-points) to 7.7 min (128 atoms, 2 k-points) on 16 vCPUs (Intel Xeon), summing to 19 min.", "Together these used 41 vCPU-hours.", "These runs were for 5 cuts of its faces together."]}}